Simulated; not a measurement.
{"formula": "MgIr2Al2", "space_group": "P4/mbm", "property": "orbital make-up of the electronic states", "method": {"name": "r²SCAN, with Löwdin's projections of the states", "program": "our DFT code", "known_error": "In our tests on 61 crystals, our DFT code and VASP agreed within 0.05 eV on a centre and 1 point on a share nine times in ten, but another choice of orbitals often changes a share by 10 to 60% of itself, and typically moves a centre by 0.1 eV, or by 0.3 for an early metal's d and 0.7 for a metal's p."}, "notes": ["Our DFT code projects the states on free atoms' orbitals, made orthogonal by Löwdin's method, and our own script averages over energy, so counts and shares are approximate.", "A shell's centre is the mean energy of the middle 80% of its filled states, over all its element's atoms, and its marks are the means around their 10% and 90% points. Its count includes its share of the bonds, so a formally empty shell has one too.", "Energies are from the Fermi level, and states are counted down to −12 eV, or −17 for Al 3p. A shell may have gaps between its marks, so its centre is a mean and needn't be a level. Weight in a distant band can pull a mark far out, and the centre too.", "Densities of states are of both spins, and are converged to about 5%, except beside narrow peaks and in dips. Those at the Fermi level are averaged over about 0.1 eV, so beside a steep edge they take in its tail.", "The rest of the states lies in shells that aren't named, such as most elements' outer s, or in no orbital, as between the atoms. Most metals' empty p shells aren't projected on, so their neighbours' counts and shares take in part of that weight.", "These states are calculated without spin–orbit coupling, which would split Ir 5d."], "values": {"filled_shells": {"Ir 5d": {"electrons_per_atom": 8.3, "centre_eV": -3.0, "lower_mark_eV": -5.4, "upper_mark_eV": -1.2}, "Al 3p": {"electrons_per_atom": 2.3, "centre_eV": -4.38, "lower_mark_eV": -8.0, "upper_mark_eV": -1.2}}, "states_at_the_fermi_level_per_eV_per_atom": 0.25, "mean_states_per_eV_per_atom_in_ranges_from_the_fermi_level": {"−1.5 to 0 eV": 0.49, "−0.3 to 0 eV": 0.27, "0 to 0.3 eV": 0.24, "0 to 1.5 eV": 0.23}, "shares_at_the_fermi_level_percent": {"Ir 5d": 49, "Al 3p": 28, "the rest": 22}, "states_at_the_fermi_level_per_eV_per_atom_of_its_element": {"Ir 5d": 0.31, "Al 3p": 0.18}}, "structure": {"cell": {"a": 7.229, "c": 2.851}, "sites": [["Mg", "2a", 0, 0, 0], ["Ir", "4h", 0.163, 0.663, 0.5], ["Al", "4g", 0.3674, 0.8674, 0]], "relaxed_in": "r²SCAN", "starting_structure": "a calculated one from the Alexandria database"}, "ground_state": {"method": "r²SCAN", "program": "our DFT code", "energy_above_hull_meV_per_atom": 39, "magnetic_order": "none"}, "notes_on_the_results": {"notes": ["Within 1.5 eV of the Fermi level the density of states, per eV and atom and averaged over about 0.1 eV, is highest (1.07) at the lower end of that range. Within 1.5 eV of the Fermi level it is lowest (0.20) at +0.75 eV."]}, "run_times": {"this_property": ["Our DFT code, r²SCAN single point with density of states (10 atoms, 300 k-points, 1,863-point k-mesh for the density of states): 9 s on 16 vCPUs (AMD EPYC)."]}}